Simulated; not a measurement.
{"material": "amorphous Al₉₃Ta₇ oxide", "family": "amorphous high-κ oxides", "design": {"base": "Al", "second": "Ta", "second_percent": 7, "third": null, "third_percent": 0, "fourth": null, "fourth_percent": 0, "nitrogen": 0}, "nominal_atomic_percent": {"Al": 36.19, "O": 61.09, "Ta": 2.72}, "method": "One cell of this glass, which learned potentials quenched from the melt and DFT then relaxed. One cell's values scatter about the glass's. Springs kept the hot anions from pairing. So fast a quench leaves more disorder than a real glass has, and the composition may really crystallise or unmix. VASP then calculated the cells in r²SCAN+rVV10 at one k-point, without spin. A cell counts as relaxed if no force is over 0.15 eV/Å. A learned potential proposes how the ions follow a strain or a field, and directions in which it slides are pinned. That can leave one cell's modulus a fifth too high. The moduli are Voigt's averages, an upper bound. Neighbours are counted within 1.32 times the cation's usual distance to its three nearest anions, and their means are over the cations. The mean bond length averages each kind of bond's median. The formation energy is from the elements' crystals and molecules, whose runs had their own cutoff and k-meshes, with no correction. The electrons' responses are plain r²SCAN's. The spectrum is of independent electrons on a finer mesh, with the empty bands raised by HSE06's shift. Tauc's line is fitted where α is 30,000 to 200,000 per cm, and no gap is given where it ends well below the cells' lowest transitions. The index is at 633 nm, from ε∞ in a finite field, with that spectrum's dispersion.", "check_against_measurements": {"summary": "Against measurements on dense films and bulk glasses of oxides and oxynitrides, this method's mean error, and its root-mean-square error in a change, were: density 1% low and 5% (45 cases); Young's modulus 18% low and 21% (29 cases); index 1% high and 3% (34 cases); dielectric constant κ 3% low and 37% (76 cases); Tauc gap 13% low and 23% (31 cases, and 1 with no value). Over amorphous materials of all sorts, they were 1% high and 2% for 50 bond lengths, and 1% high and 13% for 53 coordination numbers. No formation energy or thermal conductivity was compared.", "properties": {"density": {"bar": "met", "least_change_taken_as_resolved": "12%"}, "Young's modulus": {"bar": "missed, with an error in a change of 21% (23% among films), against a bar of 11% and 64% for predicting no change", "least_change_taken_as_resolved": "26%"}, "refractive index": {"bar": "missed, with an error in a change of 4.1% among films, against a bar of 3.5% and 19% for predicting no change", "least_change_taken_as_resolved": "7%"}, "dielectric constant κ": {"bar": "missed, with an error in a change of 37% (45% among films), against a bar of 15% and 90% for predicting no change", "least_change_taken_as_resolved": "57%"}, "Tauc gap": {"bar": "missed, with an error in a change of 23%, against a bar of 9% and 39% for predicting no change", "least_change_taken_as_resolved": "26%"}, "mean bond length": {"bar": "missed, with an error in a change of 2.7% among films, against a bar of 2% and 22% for predicting no change", "least_change_taken_as_resolved": "4%"}, "mean coordination number": {"bar": "missed, with an error in a change of 13% (15% among films), against a bar of 10% and 69% for predicting no change", "least_change_taken_as_resolved": "17%"}}}, "atoms_in_the_cell": {"Al": 36, "O": 59, "Ta": 2}, "density_g_per_cm3": 3.577, "mean_coordination": 4.526, "mean_bond_length_angstrom": 1.821, "formation_energy_ev_per_atom": -3.206, "static_dielectric_constant": 9.396, "refractive_index": 1.708, "tauc_gap_ev": 5.521, "electronic_dielectric_constant": 2.869, "hse06_gap_between_levels_at_gamma_ev": 5.416, "failures": ["It gave no elastic constants. They came out unstable, which this method's noise can cause."], "structure_from_the_learned_potential": {"cubic_cell_side_angstrom": 10.188, "positions_angstrom": {"Al": [[10.112, 0.613, 1.721], [1.965, 9.378, 5.561], [0.907, 5.347, 4.36], [8.025, 2.222, 0.728], [8.44, 8.379, 8.984], [2.813, 2.647, 9.468], [9.424, 5.026, 10.127], [7.367, 5.749, 1.624], [8.181, 5.231, 4.683], [1.379, 2.271, 4.403], [4.633, 5.446, 8.974], [5.059, 0.997, 0.702], [8.941, 2.333, 5.891], [2.485, 1.512, 1.959], [5.893, 2.656, 5.692], [1.109, 8.098, 7.863], [6.468, 7.924, 3.869], [6.047, 5.628, 6.2], [3.721, 4.336, 4.207], [9.229, 5.882, 7.151], [4.229, 8.468, 9.495], [1.688, 4.525, 1.707], [5.083, 8.712, 6.394], [9.129, 3.535, 2.861], [7.072, 1.066, 3.149], [3.977, 1.115, 4.77], [8.652, 1.135, 8.691], [4.081, 0.856, 7.855], [1.664, 5.162, 8.687], [1.237, 2.082, 7.159], [3.145, 6.423, 6.411], [4.556, 3.928, 1.347], [0.245, 7.977, 3.255], [1.387, 8.806, 0.218], [7.829, 8.696, 1.652], [7.413, 3.822, 8.004]], "O": [[3.476, 0.418, 3.116], [2.382, 1.192, 8.236], [9.716, 1.805, 7.509], [7.715, 5.041, 6.476], [4.556, 1.781, 6.443], [7.301, 2.571, 6.698], [5.19, 4.274, 5.237], [0.978, 1.362, 2.98], [8.375, 6.343, 0.277], [5.794, 1.632, 4.249], [6.589, 1.401, 1.402], [8.378, 3.387, 4.512], [4.159, 2.208, 1.631], [8.674, 1.746, 2.54], [7.001, 7.296, 2.284], [2.307, 7.894, 6.487], [7.516, 2.461, 9.221], [6.636, 8.833, 5.566], [1.765, 8.76, 3.862], [8.462, 7.476, 7.418], [9.658, 9.023, 1.978], [0.022, 8.511, 9.319], [0.664, 6.327, 7.837], [2.483, 8.473, 9.053], [8.458, 5.194, 2.927], [1.622, 0.182, 0.994], [6.772, 6.351, 4.698], [0.838, 6.361, 2.961], [5.859, 4.76, 7.933], [9.0, 4.611, 8.466], [3.873, 9.643, 5.507], [1.725, 3.482, 8.262], [0.501, 3.031, 5.704], [1.013, 5.263, 0.184], [3.817, 4.198, 9.944], [3.378, 4.721, 2.474], [1.891, 2.862, 0.881], [4.958, 6.951, 9.698], [3.18, 5.677, 7.971], [8.159, 9.858, 7.879], [7.441, 9.02, 0.036], [4.836, 6.936, 6.389], [1.897, 0.99, 5.605], [9.281, 1.028, 0.175], [2.569, 5.374, 5.092], [0.349, 9.204, 6.591], [4.663, 7.864, 3.464], [8.652, 0.69, 5.212], [4.811, 9.409, 8.026], [0.761, 3.885, 3.234], [4.48, 1.661, 9.367], [9.03, 3.681, 1.025], [4.387, 9.507, 0.837], [2.295, 7.816, 1.392], [6.156, 4.514, 1.391], [3.116, 2.697, 4.236], [9.791, 5.699, 5.424], [9.169, 8.171, 4.496], [7.056, 9.532, 3.047]], "Ta": [[3.364, 8.777, 2.574], [8.621, 9.173, 6.006]]}}, "structure_relaxed_by_dft": {"cubic_cell_side_angstrom": 10.187, "positions_angstrom": {"Al": [[10.109, 0.615, 1.725], [1.966, 9.379, 5.557], [0.909, 5.344, 4.362], [8.027, 2.226, 0.734], [8.434, 8.39, 8.979], [2.814, 2.645, 9.463], [9.426, 5.024, 10.128], [7.365, 5.745, 1.631], [8.178, 5.231, 4.684], [1.382, 2.272, 4.406], [4.628, 5.442, 8.974], [5.065, 0.998, 0.697], [8.942, 2.332, 5.895], [2.479, 1.51, 1.953], [5.892, 2.65, 5.697], [1.116, 8.097, 7.856], [6.467, 7.926, 3.871], [6.046, 5.629, 6.2], [3.729, 4.331, 4.209], [9.227, 5.88, 7.149], [4.236, 8.471, 9.493], [1.686, 4.53, 1.708], [5.074, 8.71, 6.39], [9.133, 3.531, 2.864], [7.074, 1.068, 3.152], [3.979, 1.113, 4.764], [8.651, 1.144, 8.693], [4.083, 0.856, 7.857], [1.663, 5.161, 8.682], [1.241, 2.082, 7.16], [3.144, 6.417, 6.406], [4.554, 3.922, 1.345], [0.24, 7.975, 3.25], [1.389, 8.809, 0.205], [7.816, 8.692, 1.65], [7.414, 3.826, 8.0]], "O": [[3.469, 0.419, 3.113], [2.384, 1.189, 8.238], [9.718, 1.806, 7.511], [7.717, 5.036, 6.477], [4.551, 1.78, 6.441], [7.302, 2.565, 6.703], [5.195, 4.269, 5.238], [0.977, 1.363, 2.984], [8.378, 6.336, 0.29], [5.793, 1.631, 4.25], [6.59, 1.406, 1.407], [8.385, 3.384, 4.516], [4.155, 2.204, 1.625], [8.677, 1.744, 2.539], [7.003, 7.291, 2.292], [2.307, 7.891, 6.475], [7.523, 2.471, 9.223], [6.632, 8.833, 5.569], [1.749, 8.765, 3.861], [8.458, 7.476, 7.419], [9.644, 9.024, 1.979], [0.022, 8.512, 9.309], [0.664, 6.33, 7.835], [2.489, 8.472, 9.044], [8.457, 5.191, 2.93], [1.62, 0.181, 0.991], [6.778, 6.356, 4.705], [0.843, 6.358, 2.958], [5.855, 4.761, 7.931], [8.999, 4.615, 8.468], [3.871, 9.641, 5.498], [1.727, 3.482, 8.255], [0.504, 3.035, 5.707], [1.016, 5.26, 0.181], [3.816, 4.194, 9.943], [3.381, 4.713, 2.477], [1.889, 2.866, 0.883], [4.952, 6.946, 9.697], [3.179, 5.673, 7.965], [8.156, 9.867, 7.875], [7.42, 9.012, 0.032], [4.834, 6.936, 6.386], [1.891, 0.991, 5.611], [9.28, 1.029, 0.175], [2.571, 5.37, 5.087], [0.351, 9.206, 6.592], [4.663, 7.859, 3.466], [8.654, 0.689, 5.212], [4.812, 9.407, 8.021], [0.767, 3.884, 3.238], [4.49, 1.667, 9.362], [9.033, 3.682, 1.03], [4.384, 9.513, 0.828], [2.289, 7.817, 1.383], [6.157, 4.506, 1.393], [3.119, 2.694, 4.238], [9.793, 5.698, 5.426], [9.164, 8.164, 4.491], [7.053, 9.532, 3.05]], "Ta": [[3.359, 8.775, 2.575], [8.618, 9.166, 6.007]]}}, "run_times": ["melt and quench on the learned potential PET-MAD-S 1.6 (with VASP's single points, to correct its pressure), 6 runs (97 to 103 atoms): 5,509 to 10,292 s each on 4 vCPUs (AMD EPYC).", "r²SCAN+rVV10 relaxation in VASP, 6 runs (97 to 103 atoms): 260 to 700 s each on 16 vCPUs (AMD EPYC, Intel Xeon).", "r²SCAN response to a field in VASP, 4 runs (97 to 103 atoms): 868 to 1,444 s each on 16 vCPUs (AMD EPYC).", "r²SCAN+rVV10 force constants in VASP, 4 runs (97 to 103 atoms): 431 to 702 s each on 16 vCPUs (AMD EPYC, Intel Xeon).", "r²SCAN+rVV10 elastic constants in VASP, 5 runs (98 to 103 atoms): 509 to 1,258 s each on 16 vCPUs (AMD EPYC, Intel Xeon).", "HSE06 levels in VASP, 4 runs (97 to 103 atoms): 111 to 157 s each on 16 vCPUs (AMD EPYC, Intel Xeon).", "r²SCAN optical spectrum in VASP, 4 runs (97 to 103 atoms): 358 to 531 s each on 16 vCPUs (AMD EPYC, Intel Xeon).", "r²SCAN+rVV10 elastic constants in VASP, with no result: 653 s on 16 vCPUs (AMD EPYC)."]}